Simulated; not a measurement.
{"formula": "Ca2InTaO6", "space_group": "P2_1/c", "property": "orbital make-up of the electronic states", "method": {"name": "r²SCAN, with Löwdin's projections of the states", "program": "our DFT code", "known_error": "In our tests on 61 crystals, our DFT code and VASP agreed within 0.05 eV on a centre and 1 point on a share nine times in ten, but another choice of orbitals often changes a share by 10 to 60% of itself, and typically moves a centre by 0.1 eV, or by 0.3 for an early metal's d and 0.7 for a metal's p."}, "notes": ["Our DFT code projects the states on free atoms' orbitals, made orthogonal by Löwdin's method, and our own script averages over energy, so counts and shares are approximate.", "A shell's centre is the mean energy of the middle 80% of its filled states, over all its element's atoms, and its marks are the means around their 10% and 90% points. Its count includes its share of the bonds, so a formally empty shell has one too.", "What a shell has below the lowest energy that is counted, as in the 2s bands of N, O and F, is left out, so its count can be short.", "Energies are from the valence-band top, and states are counted down to −12 eV, or −17 for In 5s. A shell may have gaps between its marks, so its centre is a mean and needn't be a level. Weight in a distant band can pull a mark far out, and the centre too.", "The shares of the highest filled and the lowest empty state are means over any states that are degenerate with them. Those within 0.3 eV can differ, since a flatter band nearby can outweigh that state.", "The rest of the states lies in shells that aren't named, such as most elements' outer s, or in no orbital, as between the atoms. Most metals' empty p shells aren't projected on, so their neighbours' counts and shares take in part of that weight.", "The empty d shell of Ca is projected on for the shares, and not for the counts.", "The d shell of Ca is wide enough to take in part of the neighbours' states, so its weight in the filled states can be too high.", "These states are calculated without spin–orbit coupling, which would split In 5p and Ta 5d.", "The remaining notes are on the crystal's structure and ground state.", "In a wide-gap oxide of Ti, V, Nb, Ta, Mo or W, the gap in r²SCAN is typically 0 to 15% below the measured edge of absorption, by our tests."], "values": {"filled_shells": {"In 5s": {"electrons_per_atom": 0.6, "centre_eV": -5.09, "lower_mark_eV": -11.4, "upper_mark_eV": -3.0}, "In 5p": {"electrons_per_atom": 0.7, "centre_eV": -3.07, "lower_mark_eV": -4.0, "upper_mark_eV": -1.1}, "Ta 5d": {"electrons_per_atom": 2.4, "centre_eV": -3.14, "lower_mark_eV": -4.3, "upper_mark_eV": -1.9}, "O 2p": {"electrons_per_atom": 5.1, "centre_eV": -1.62, "lower_mark_eV": -3.8, "upper_mark_eV": -0.2}}, "shares_within_0.3_eV_of_the_valence_band_top_percent": {"O 2p": 95, "Ca 3d": 2, "the rest": 3}, "shares_within_0.3_eV_of_the_conduction_band_bottom_percent": {"Ta 5d": 53, "In 5s": 23, "O 2p": 13, "Ca 3d": 2, "In 5p": 1, "the rest": 8}, "shares_of_the_highest_filled_state_percent": {"O 2p": 95, "Ca 3d": 1, "the rest": 4}, "shares_of_the_lowest_empty_state_percent": {"Ta 5d": 51, "In 5s": 28, "O 2p": 10, "Ca 3d": 1, "the rest": 10}}, "structure": {"cell": {"a": 5.514, "b": 5.718, "c": 9.634, "beta": 124.73}, "sites": [["Ca", "4e", 0.2329, 0.0544, 0.7472], ["In", "2a", 0, 0, 0], ["Ta", "2d", 0.5, 0, 0.5], ["O", "4e", 0.157, 0.1898, 0.4488], ["O", "4e", 0.2549, 0.7126, 0.4404], ["O", "4e", 0.3667, 0.0405, 0.2611]], "relaxed_in": "r²SCAN", "starting_structure": "a calculated one from the Materials Project"}, "ground_state": {"method": "r²SCAN", "program": "our DFT code", "energy_above_hull_meV_per_atom": 0, "magnetic_order": "none"}, "run_times": {"this_property": ["Our DFT code, r²SCAN single point with density of states, 2 runs (20 atoms, 100 k-points, 700-point k-mesh for the density of states): 35 to 37 s each on 16 vCPUs (AMD EPYC).", "Of these, the runs added for the analysis of the shells (methods run: r²SCAN) used 9.3 vCPU-minutes.", "Of these, the runs added for the analysis of the band edges (methods run: r²SCAN) used 9.9 vCPU-minutes.", "A calculation may also rest on runs that weren't added for it."]}}